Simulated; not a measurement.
{"formula": "Mg6IrCu5", "space_group": "Cmmm", "property": "plasma frequency and Fermi velocity", "method": {"name": "r²SCAN", "program": "The DFT code and BoltzTraP2 26.3.1", "known_error": "In our tests on 28 metals, its plasma frequencies missed the measured ones by 13% in the median and were mostly too high, most of all in the magnets Fe and FeSn, at 1.7 and 2.6 times the measured."}, "notes": ["BoltzTraP2 interpolated the bands from 3531 irreducible k-points. The sums over the Fermi surface are at 300 K, without spin–orbit coupling. The plasma frequency is Drude's, unscreened. All electrons are taken to have one mean free path λ, which isn't calculated. Correlations that make electrons heavier are left out."], "values": {"plasma_frequency_eV": 6.32, "rms_fermi_velocity_1e5_m_per_s": 8.1, "resistivity_times_mean_free_path_1e-16_ohm_m2": 10.4, "lowest_plasma_frequency_eV": 6.06, "highest_plasma_frequency_eV": 6.53, "resistivity_times_mean_free_path_along_best_axis_1e-16_ohm_m2": 9.94, "resistivity_times_mean_free_path_along_worst_axis_1e-16_ohm_m2": 10.8}, "structure": {"cell": {"a": 4.425, "b": 13.317, "c": 6.144}, "sites": [["Mg", "4k", 0, 0, 0.2493], ["Mg", "8n", 0, 0.3346, 0.2472], ["Ir", "2b", 0.5, 0, 0], ["Cu", "2c", 0.5, 0, 0.5], ["Cu", "4i", 0, 0.163, 0], ["Cu", "4j", 0, 0.1699, 0.5]], "relaxed_in": "r²SCAN", "starting_structure": "a calculated one from the Alexandria database"}, "ground_state": {"method": "r²SCAN", "program": "dft", "energy_above_hull_meV_per_atom": 83, "magnetic_order": "none"}, "notes_on_the_results": {"notes": ["The plasma frequency is 6.53 eV along a, 6.35 along b and 6.06 along c, with a root mean square of 6.32. On their own k-mesh, these sums have 0.35 states per eV and atom at the Fermi level.", "The resistivity times λ is 9.94 × 10⁻¹⁶ Ω m² along a, 10.7 along b and 10.8 along c, with a harmonic mean of 10.4."]}, "run_times": {"this_property": ["r²SCAN single point with band energies, 13 runs (12 atoms, 270 k-points): from 11 s (bands at 320 k-points) to 30 s (bands at 648 k-points) on 16 vCPUs, summing to 4.4 min.", "BoltzTraP2, band interpolation and Boltzmann transport, 4 runs (12 atoms): from 9 s (7 bands, 88 irreducible k-points) to 16 s (8 bands, 1,296 irreducible k-points) on 4 vCPUs (AMD EPYC), summing to 47 s.", "BoltzTraP2, band interpolation and Boltzmann transport (12 atoms, 8 bands, 3,531 irreducible k-points): 45 s on 32 vCPUs (AMD EPYC).", "Together these used 97 vCPU-minutes."]}}